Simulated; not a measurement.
{"property": "how strain changes a point defect's energies", "host": "rock-salt TiC", "formula": "TiC", "defect": "Sc on a site of Ti", "symbol": "Sc_Ti", "method": "Plane-wave PAW DFT, in a supercell of 128 sites with 6×6×6 k-points, Methfessel–Paxton smearing of 0.2 eV and the defect's own symmetry, at 0 K and without vibrations, dispersion or spin–orbit coupling. It started on that site and was rattled and relaxed, and no other site was searched. PBEsol relaxed the atoms to 0.005 eV/Å without strain, and to 0.01 at each strain of the series. r²SCAN and RPBE each moved the atoms again, without strain. Each method has its own lattice and elastic constants, and its cutoff's middle is 390 eV in PBEsol, 450 eV in r²SCAN and 390 eV in RPBE. Each relaxed cell was searched for lower electronic states of that symmetry. A strained one starts from the unstrained structure and magnetic order, so another form may come lower under strain. Dipoles come from the stress less the perfect supercell's, averaged over the defect's own symmetry.", "known_error": "On about 4×4×4 k-points the main method (PBEsol, or RPBE in Fe, Co and Ni) missed 63 measured volumes of solutes and vacancies in elemental metals by just over 25% of their mean size on average, with every clear sign right, which narrowly fails a mark that was set beforehand. It was worst in iron and for both vacancies that were checked, whose contractions came out about twice the measured ones. No compound was checked. The series' departures from straight lines depend on the k-mesh, and are unsure.", "definitions": "Strain and stress are positive in tension. The conventional cell's a lies along x and its b in the plane of x and y, and tensors are listed as xx, yy, zz, yz, xz and xy. The elastic dipole is minus the formation energy's slope in the strain, with the atoms' chemical potentials fixed. The relaxation volume is that energy's slope in the pressure, where 1 Å³ is 6.24 meV/GPa. It's the crystal's change of volume at a fixed number of sites. An atom's listed neighbours are only its nearest, and may leave out bonds that are over about a tenth longer. Under biaxial strain the crystal is a film on the named plane with a free face, and under uniaxial stress a bar along the named direction with free sides, both by linear elasticity.", "notes": [], "host_crystal": {"space_group": "Fm-3m", "a_b_c_Å": {"PBEsol": [4.293, 4.293, 4.293], "r²SCAN": [4.327, 4.327, 4.327], "RPBE": [4.359, 4.359, 4.359]}, "volume_per_atom_Å3": {"PBEsol": 9.89, "r²SCAN": 10.13, "RPBE": 10.36}, "bulk_modulus_GPa": {"PBEsol": 268, "r²SCAN": 263, "RPBE": 238}, "elastic_constants_in_PBEsol_GPa": {"C11": 556, "C12": 124, "C44": 173}}, "structure_in_PBEsol": {"point_group_within_0.04_Å": "m-3m", "in_words": "One Sc has 6 C at 2.20 Å, and lies on a site of Ti, which in the perfect crystal has 6 neighbours at a mean 2.15 Å.", "nearest_atoms_Å": ["Sc 0.00 0.00 0.00", "C 2.20 0.00 0.00", "C 0.00 0.00 -2.20", "C 0.00 0.00 2.20", "C 0.00 -2.20 0.00", "C 0.00 2.20 0.00", "C -2.20 0.00 0.00"]}, "Bader_charges_and_volumes_in_PBEsol": "Sc +1.56 e and 8.4 Å³; the perfect host's C -1.66 e and 11.8 Å³; the perfect host's Ti +1.66 e and 8.0 Å³", "elastic_dipole_eV": {"PBEsol": [6.6, 6.6, 6.6, 0.0, 0.0, 0.0], "r²SCAN": [7.0, 7.0, 7.0, 0.0, 0.0, 0.0], "RPBE": [6.5, 6.5, 6.5, 0.0, 0.0, 0.0]}, "relaxation_volume_Å3": {"PBEsol": 4.0, "r²SCAN": 4.3, "RPBE": 4.4}, "slopes_of_the_formation_energy": {"meV_per_%_of_biaxial_strain": {"(0 0 1)": {"PBEsol": -103, "r²SCAN": -106, "RPBE": -98}}, "meV_per_%_of_strain_under_uniaxial_stress": {"[1 0 0]": {"PBEsol": -42, "r²SCAN": -42, "RPBE": -39}}}, "agreement_of_the_methods": "Each of the defect's volumes and slopes has 3 methods. Of the 3 that aren't close to zero, they agree on every sign, and their range is a median 7% of the largest size.", "series_in_PBEsol": {"hydrostatic_pressure": {"volume_change_%": [-1.5, 0.0, 1.5], "pressure_GPa": [4.15, 0.0, -3.89], "defect": {"change_in_formation_energy_meV": [100, 0, -99], "mean_distance_from_Sc_to_its_6_nearest_C_Å": [2.192, 2.204, 2.215]}}, "biaxial_strain_on_(0 0 1)": {"strain_%": [-2.0, -1.0, 0.0, 1.0, 2.0], "stress_GPa": [-14.02, -6.61, 0.0, 5.9, 11.16], "volume_change_per_unit_strain": 1.55, "defect": {"change_in_formation_energy_meV": [219, 106, 0, -100, -195], "mean_distance_from_Sc_to_its_6_nearest_C_Å": [2.179, 2.192, 2.204, 2.216, 2.228]}}, "uniaxial_stress_along_[1 0 0]": {"strain_%": [-1.0, 0.0, 1.0], "stress_GPa": [-5.38, 0.0, 4.84], "volume_change_per_unit_strain": 0.64, "defect": {"change_in_formation_energy_meV": [44, 0, -40], "mean_distance_from_Sc_to_its_6_nearest_C_Å": [2.199, 2.204, 2.209]}}}, "run_times": ["PBEsol relaxation, in the DFT code (128 atoms): 32 s on 32 vCPUs (Intel Xeon).", "PBEsol relaxation and search for lower states of the perfect supercell, in the DFT code (128 atoms): 54 s on 32 vCPUs (AMD EPYC).", "PBEsol relaxation and search for lower states, in the DFT code (128 atoms): 238 s on 32 vCPUs (Intel Xeon).", "PBEsol relaxations and searches for lower states under strain of the perfect supercell, in the DFT code, 3 runs (128 atoms): 163 to 793 s each on 32 vCPUs (AMD EPYC).", "PBEsol relaxations and searches for lower states under strain, in the DFT code, 3 runs (128 atoms): 513 to 1,492 s each on 32 vCPUs (Intel Xeon).", "r²SCAN relaxation and search for lower states of the perfect supercell, in the DFT code (128 atoms): 128 s on 32 vCPUs (AMD EPYC).", "r²SCAN relaxation and search for lower states, in the DFT code (128 atoms): 315 s on 32 vCPUs (AMD EPYC).", "RPBE relaxation and search for lower states of the perfect supercell, in the DFT code (128 atoms): 79 s on 32 vCPUs (AMD EPYC).", "RPBE relaxation and search for lower states, in the DFT code (128 atoms): 346 s on 32 vCPUs (AMD EPYC)."]}